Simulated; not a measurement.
{"formula": "CsNF6", "space_group": "R-3m", "property": "band gap", "method": {"name": "HSE06, without phonons or spin–orbit coupling, but for the values that name the coupling", "program": "dft"}, "notes": ["Coordinates of k are in the reciprocal axes of the conventional cell."], "values": {"band_gap_eV": 4.54, "gap_type": "indirect", "valence_top_at": "zone-boundary point k = (0, 0, 1.5)", "conduction_bottom_at": "Γ", "least_direct_gap_eV": 4.68, "least_direct_gap_at": "Γ", "band_gap_with_spin_orbit_eV": 4.52}, "structure": {"cell": {"a": 5.691, "c": 13.694}, "sites": [["Cs", "3a", 0, 0, 0], ["N", "3b", 0, 0, 0.5], ["F", "18h", 0.1297, 0.8703, 0.4342]], "relaxed_in": "r²SCAN", "starting_structure": "a calculated one, made by putting other elements into a structure from the Materials Project or the Crystallography Open Database and relaxing it with the learned potential PET-OMat"}, "ground_state": {"method": "r²SCAN", "program": "dft", "energy_above_hull_meV_per_atom": 235, "band_gap_eV": 2.62, "magnetic_order": "none"}, "notes_on_the_results": {"notes": ["The gap with spin–orbit coupling is HSE06's, less the 0.02 eV that the coupling takes from the gap in r²SCAN on this structure."], "on_the_method": {"known_error": "In our tests on ten ionic halides to which it gave 4 to 6 eV, HSE06 was 1.1 to 2.6 eV narrower than the measured band gap."}}, "run_times": {"this_property": ["HSE06 single point (8 atoms, 4×4×4 k-mesh): 4 s on 16 vCPUs (AMD EPYC).", "r²SCAN+SOC single point with band energies (8 atoms, 4×4×4 k-mesh, with a search for the band edges over many further k-points): 5 s on 16 vCPUs (AMD EPYC).", "Together these used 2.4 vCPU-minutes.", "Of these, the runs added for a study of the band edges with spin–orbit coupling (methods run: r²SCAN+SOC) used 80 vCPU-seconds.", "A calculation may also rest on runs that weren't added for it."]}}